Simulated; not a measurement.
{"material": "amorphous SiO₂/largely crystalline HfO₂ with an oxide layer of 50% Ag and 50% Dy", "family": "dipole layers between amorphous silica and largely crystalline hafnia", "design": {"dopant": "Ag", "codopant": "Dy", "share": 50}, "added_cations_1e14_per_cm2": {"Ag": 3.63, "Dy": 3.63}, "method": "Learned potentials made this structure. NEP89 quenched the two films, and PET-MAD relaxed them, and then, with every mass set to 25 u, melted the middle of the stack at 5000 K, held it at 3200 K for 4.5 ps, cooled it to 1400 K in 9 ps and then to 100 K, and relaxed it. r²SCAN in our DFT code at 500 eV (PAW, Γ point, dipole correction) then relaxed it for up to 12 steps, towards 0.12 eV/Å. Atoms tagged 0 stayed where the potentials put them, and those tagged 2 moved as one body. The undoped stacks' and crystalline oxides' values were calculated beforehand in our DFT code, with the same PAW files. A threshold shift is the vacuum step of a blank, which is the same stack with a layer of HfO₂, less this stack's. The learned potential is poor for open 4f shells, so it melted Y in place of Dy, and only the DFT relaxation tells the two apart. There Dy is trivalent, with its 4f electrons held in the core, so their levels are left out of the gap.", "check_against_measurements": "This method missed its check: for six elements, differences between mean shifts were 0.32 V off, where 0.25 was allowed and predicting no change gives 0.44. That supports a large change's direction, and not its size. The other quantities are unchecked. No measured shift was compared for Ag. Measured with Dy alone, in other stacks: about −0.25 V from a 1 nm cap, of which an unknown share reached the interface (Van Elshocht et al., Journal of Vacuum Science and Technology B 27, 209, 2009).", "limits": "There is no silicon channel, gate metal or fixed charge, and the layer was put at the interface by hand. The potentials have no explicit long-range electrostatics. PET-MAD's energies favour large dipoles more than r²SCAN's do, so it probably exaggerates differences between layers. The slab's free faces can set its gap. The melt's height is fixed by an assumed volume for each oxide, which the added thickness mostly repeats.", "note": "This is one small glass. Its step scatters from glass to glass by 0.6 to 1.2 V, depending on the layer, so only the mean of many is a prediction. A state's shares are as our DFT code divides it among the atoms, and another division would give other shares.", "caution": "Some of these results are doubtful; see the notes after them.", "zero_of_the_shifts": "The blank only adds HfO₂ to HfO₂, which should shift nothing, yet its vacuum step lies 0.26 ± 0.05 V from that of the stack with no layer, for an unknown cause. So the zero of these shifts is unsure by about that much, and those from the blank were mostly more negative than the measured ones.", "threshold_shift_of_all_cells_V": {"mean": -0.834, "standard_error": 0.084, "cells": 120, "mean_from_the_stack_with_no_layer": -0.566}, "r2SCAN": {"vacuum_step_hafnia_less_silica_eV": -0.428, "slab_gap_eV": 2.833, "highest_filled_state_shares": {"O": 0.39, "Si": 0.01, "Hf": 0.01, "Ag": 0.58, "Dy": 0.01}, "lowest_empty_state_shares": {"O": 0.45, "Si": 0.05, "Hf": 0.03, "Ag": 0.46, "Dy": 0.01}, "threshold_shift_V": -1.16, "largest_force_left_eV_per_angstrom": 0.08, "dopants": {"Ag": {"effective_coordination_number": 2.76, "oxygen_bond_angstrom": 2.302, "share_of_its_oxygens_on_Si": 0.36, "share_of_its_oxygens_on_Hf": 0.64}, "Dy": {"effective_coordination_number": 5.55, "oxygen_bond_angstrom": 2.266, "share_of_its_oxygens_on_Si": 0.16, "share_of_its_oxygens_on_Hf": 0.84}}, "Si_O_Si_bridges": 45, "oxygens_on_one_Si": 5, "O_O_bonds": 0}, "structure_from_the_learned_potentials": {"cell_angstrom": [10.5, 10.5, 29.0], "elements": "O Si O O Si O O O O O O O Si Si O O Si Si O O Si O O O O O O Si Si O Si Si O Si Si Si O Si O O O Si Si O O O O O Si Si O O Si Si O O O O O O Si O O O O Si O O O O Si O O O O Hf O O Hf O O O O O O O Hf O O O O O O Hf O O O O Hf O O O Hf Hf O O Hf Hf O O O O O O O O Hf O Hf O Hf Hf O Hf O Hf O Hf O Hf Hf O Hf O O Hf O Hf Hf O O Hf O Hf Ag O Dy Ag O O Dy Dy O Ag O O Dy O O Ag", "tags": "1110101000100111000001001001111110110001010111110001001000010100101100101222221122111122212121221122121111222111111212221222212121112121222112111111111111111111", "positions_angstrom": [[4.984, 5.055, 10.234], [1.858, 8.115, 12.094], [9.252, 2.522, 11.836], [10.174, 3.996, 5.358], [5.344, 1.668, 11.773], [6.128, 1.006, 5.836], [5.443, 1.711, 10.147], [4.032, 7.667, 8.46], [0.287, 7.834, 7.674], [8.171, 8.088, 8.024], [4.354, 0.526, 12.288], [9.475, 1.37, 5.75], [5.433, 10.312, 6.731], [3.878, 4.216, 9.607], [9.842, 8.776, 9.985], [8.892, 10.381, 11.934], [9.619, 8.668, 8.424], [2.504, 10.096, 6.992], [2.319, 4.42, 5.737], [2.261, 8.677, 6.19], [0.765, 8.012, 6.13], [7.115, 6.989, 10.18], [1.303, 0.606, 6.619], [10.314, 9.224, 5.519], [6.804, 6.421, 12.949], [5.412, 8.695, 6.413], [7.575, 3.194, 5.66], [1.371, 5.279, 13.38], [4.502, 9.417, 12.107], [1.939, 2.29, 12.858], [7.728, 6.564, 11.645], [8.259, 1.28, 11.477], [10.273, 4.082, 9.923], [4.936, 7.294, 7.156], [2.968, 3.229, 12.158], [9.639, 4.072, 11.407], [6.409, 2.52, 7.963], [6.594, 1.3, 9.024], [6.242, 6.45, 7.603], [2.87, 3.335, 10.492], [8.523, 5.543, 8.582], [9.637, 8.984, 11.567], [10.264, 0.127, 6.403], [7.962, 1.206, 9.867], [0.212, 4.494, 12.522], [3.199, 8.692, 12.787], [5.846, 9.0, 12.804], [9.003, 1.076, 15.252], [9.132, 2.937, 6.067], [0.816, 5.0, 5.991], [6.099, 10.469, 8.214], [2.206, 7.874, 10.492], [6.217, 2.586, 6.337], [9.75, 4.507, 8.456], [1.384, 6.834, 12.956], [9.269, 3.171, 7.671], [0.504, 5.069, 7.589], [4.152, 6.164, 6.279], [0.719, 6.55, 5.426], [4.406, 9.211, 10.488], [3.755, 4.588, 6.51], [2.818, 4.769, 12.734], [2.544, 9.824, 8.584], [3.454, 4.271, 8.073], [0.609, 9.128, 12.204], [7.463, 6.754, 8.595], [4.598, 2.972, 12.422], [6.876, 1.544, 12.301], [3.888, 0.28, 6.59], [4.923, 3.544, 6.011], [3.266, 8.648, 9.496], [9.679, 10.195, 7.866], [8.91, 0.697, 19.921], [2.886, 2.48, 21.622], [0.161, 2.472, 21.816], [4.291, 7.721, 22.112], [2.919, 0.723, 23.573], [8.17, 0.723, 23.573], [5.388, 4.032, 18.081], [7.006, 7.407, 19.091], [0.154, 5.968, 21.821], [8.164, 4.222, 23.587], [1.035, 9.131, 16.812], [4.137, 4.079, 19.933], [4.053, 0.722, 20.035], [8.662, 8.616, 14.846], [9.538, 4.218, 22.112], [2.915, 4.22, 23.582], [0.48, 0.717, 23.631], [1.176, 4.823, 14.874], [2.878, 5.966, 21.624], [9.398, 7.755, 19.946], [8.128, 5.966, 21.626], [8.336, 5.918, 19.476], [8.137, 2.482, 21.626], [0.161, 9.466, 21.813], [6.555, 0.615, 16.003], [6.331, 9.765, 18.552], [1.628, 2.471, 23.204], [8.167, 7.719, 23.577], [4.122, 7.853, 19.902], [5.726, 7.726, 23.642], [0.211, 7.733, 18.086], [2.046, 0.553, 16.516], [3.867, 9.515, 17.838], [1.555, 6.34, 17.416], [4.291, 4.222, 22.111], [6.879, 2.474, 23.209], [5.407, 9.471, 21.82], [4.609, 5.895, 17.962], [1.283, 2.38, 16.284], [1.638, 3.95, 18.88], [1.525, 8.018, 19.515], [9.079, 3.688, 15.296], [3.88, 0.709, 15.87], [0.476, 7.72, 23.636], [7.835, 2.399, 16.275], [5.73, 0.722, 23.634], [9.542, 7.717, 22.109], [5.724, 4.222, 23.64], [8.099, 9.366, 19.401], [4.296, 0.724, 22.108], [2.915, 7.719, 23.579], [6.874, 5.971, 23.212], [5.412, 2.475, 21.819], [8.23, 2.593, 19.471], [5.404, 5.974, 21.825], [9.795, 9.826, 15.76], [2.885, 9.47, 21.623], [5.301, 7.894, 18.16], [2.815, 9.591, 19.538], [9.385, 4.208, 20.054], [1.627, 9.467, 23.204], [1.845, 0.732, 18.658], [8.137, 9.47, 21.624], [2.807, 2.467, 19.463], [0.473, 4.218, 23.638], [9.548, 0.718, 22.106], [6.877, 9.471, 23.206], [6.659, 2.048, 18.27], [6.993, 4.422, 19.186], [1.623, 5.966, 23.208], [9.175, 2.747, 17.742], [5.216, 0.672, 17.49], [4.815, 5.782, 12.597], [8.394, 5.07, 11.43], [6.591, 9.113, 14.794], [3.134, 7.38, 16.117], [6.191, 3.705, 16.233], [0.916, 0.213, 14.862], [2.749, 5.916, 19.317], [0.372, 4.351, 17.011], [9.15, 9.236, 17.699], [7.825, 5.116, 14.342], [5.397, 7.985, 16.161], [8.869, 7.662, 12.046], [0.263, 2.316, 14.34], [9.481, 6.059, 17.857], [4.08, 2.439, 17.88], [4.69, 2.582, 14.866]]}, "structure_after_r2SCAN": {"cell_angstrom": [10.5, 10.5, 29.0], "elements": "O Si O O Si O O O O O O O Si Si O O Si Si O O Si O O O O O O Si Si O Si Si O Si Si Si O Si O O O Si Si O O O O O Si Si O O Si Si O O O O O O Si O O O O Si O O O O Si O O O O Hf O O Hf O O O O O O O Hf O O O O O O Hf O O O O Hf O O O Hf Hf O O Hf Hf O O O O O O O O Hf O Hf O Hf Hf O Hf O Hf O Hf O Hf Hf O Hf O O Hf O Hf Hf O O Hf O Hf Ag O Dy Ag O O Dy Dy O Ag O O Dy O O Ag", "tags": "1110101000100111000001001001111110110001010111110001001000010100101100101222221122111122212121221122121111222111111212221222212121112121222112111111111111111111", "positions_angstrom": [[4.96, 5.193, 10.219], [1.913, 8.111, 12.092], [9.354, 2.471, 11.78], [10.174, 3.996, 5.358], [5.426, 1.674, 11.779], [6.128, 1.006, 5.836], [5.474, 1.686, 10.157], [4.032, 7.667, 8.46], [0.287, 7.834, 7.674], [8.171, 8.088, 8.024], [4.457, 0.539, 12.34], [9.475, 1.37, 5.75], [5.433, 10.312, 6.731], [3.894, 4.307, 9.594], [9.884, 8.768, 9.972], [8.899, 10.326, 11.896], [9.619, 8.668, 8.424], [2.504, 10.096, 6.992], [2.319, 4.42, 5.737], [2.261, 8.677, 6.19], [0.765, 8.012, 6.13], [7.129, 6.962, 10.183], [1.303, 0.606, 6.619], [10.314, 9.224, 5.519], [6.864, 6.437, 12.964], [5.412, 8.695, 6.413], [7.575, 3.194, 5.66], [1.453, 5.255, 13.308], [4.552, 9.439, 12.071], [2.079, 2.273, 12.738], [7.759, 6.511, 11.633], [8.323, 1.254, 11.437], [10.292, 4.087, 9.906], [4.936, 7.294, 7.156], [3.088, 3.253, 12.084], [9.674, 4.045, 11.395], [6.409, 2.52, 7.963], [6.594, 1.3, 9.024], [6.242, 6.45, 7.603], [2.951, 3.335, 10.435], [8.523, 5.543, 8.582], [9.674, 8.933, 11.555], [10.264, 0.127, 6.403], [7.986, 1.203, 9.834], [0.284, 4.51, 12.444], [3.256, 8.713, 12.76], [5.931, 8.958, 12.64], [9.289, 0.893, 15.099], [9.132, 2.937, 6.067], [0.816, 5.0, 5.991], [6.099, 10.469, 8.214], [2.246, 7.853, 10.492], [6.217, 2.586, 6.337], [9.75, 4.507, 8.456], [1.464, 6.831, 12.968], [9.269, 3.171, 7.671], [0.504, 5.069, 7.589], [4.152, 6.164, 6.279], [0.719, 6.55, 5.426], [4.39, 9.291, 10.455], [3.755, 4.588, 6.51], [2.898, 4.796, 12.627], [2.544, 9.824, 8.584], [3.454, 4.271, 8.073], [0.644, 9.102, 12.188], [7.463, 6.754, 8.595], [4.71, 3.016, 12.361], [6.965, 1.56, 12.283], [3.888, 0.28, 6.59], [4.923, 3.544, 6.011], [3.272, 8.657, 9.491], [9.679, 10.195, 7.866], [9.3, 0.552, 19.652], [3.293, 2.332, 21.36], [0.568, 2.324, 21.555], [4.698, 7.574, 21.85], [3.326, 0.575, 23.311], [8.577, 0.576, 23.312], [5.751, 3.898, 17.882], [7.401, 7.27, 18.872], [0.561, 5.821, 21.56], [8.571, 4.075, 23.326], [1.393, 8.964, 16.556], [4.522, 3.929, 19.687], [4.467, 0.57, 19.75], [8.959, 8.508, 14.559], [9.944, 4.071, 21.851], [3.321, 4.073, 23.321], [0.887, 0.569, 23.37], [1.336, 4.713, 14.776], [3.285, 5.818, 21.363], [9.807, 7.605, 19.684], [8.535, 5.818, 21.365], [8.72, 5.774, 19.234], [8.544, 2.334, 21.365], [0.568, 9.319, 21.552], [6.818, 0.471, 15.774], [6.725, 9.622, 18.308], [2.035, 2.323, 22.943], [8.574, 7.572, 23.316], [4.521, 7.697, 19.665], [6.133, 7.578, 23.38], [0.6, 7.578, 17.836], [2.334, 0.407, 16.277], [4.26, 9.31, 17.602], [1.928, 6.171, 17.206], [4.697, 4.075, 21.85], [7.286, 2.327, 22.948], [5.814, 9.323, 21.559], [4.976, 5.759, 17.74], [1.578, 2.243, 16.1], [2.023, 3.809, 18.677], [1.922, 7.865, 19.258], [9.264, 3.515, 15.025], [4.173, 0.542, 15.686], [0.883, 7.572, 23.375], [8.112, 2.238, 16.06], [6.137, 0.575, 23.373], [9.949, 7.57, 21.848], [6.13, 4.075, 23.379], [8.486, 9.216, 19.154], [4.703, 0.577, 21.847], [3.322, 7.572, 23.318], [7.281, 5.824, 22.951], [5.818, 2.328, 21.558], [8.601, 2.449, 19.222], [5.811, 5.826, 21.564], [10.114, 9.651, 15.519], [3.292, 9.322, 21.362], [5.704, 7.744, 17.932], [3.208, 9.424, 19.291], [9.784, 4.061, 19.78], [2.034, 9.319, 22.943], [2.229, 0.57, 18.43], [8.544, 9.322, 21.363], [3.18, 2.314, 19.221], [0.88, 4.07, 23.377], [9.954, 0.571, 21.845], [7.284, 9.324, 22.945], [7.002, 1.915, 18.042], [7.372, 4.286, 18.958], [2.03, 5.819, 22.947], [9.509, 2.62, 17.488], [5.534, 0.518, 17.304], [4.842, 5.876, 12.689], [8.385, 4.993, 11.43], [6.876, 8.987, 14.556], [3.549, 7.105, 15.842], [6.495, 3.586, 16.014], [1.201, 0.101, 14.631], [3.143, 5.779, 19.081], [0.7, 4.197, 16.89], [9.512, 9.068, 17.445], [7.935, 5.08, 14.342], [5.798, 7.796, 15.936], [8.951, 7.569, 11.973], [0.469, 2.205, 14.216], [9.83, 5.928, 17.593], [4.433, 2.317, 17.636], [4.848, 2.505, 14.817]]}, "notes_on_the_results": {"known_limit": "Where our DFT code holds a lanthanide's 4f shell in the core, it uses pslibrary's PAW files with an added f projector. That projector was set by agreement with VASP, so a repeat in VASP isn't wholly independent. "}, "run_times": ["melt and quench of 2 cells with the learned potential PET-MAD, 64 runs (160 atoms): 2,062 to 4,887 s each on 4 vCPUs (AMD EPYC, Intel Xeon).", "r²SCAN relaxation in our DFT code, 120 runs (160 atoms): 135 to 909 s each on 16 vCPUs (AMD EPYC, Intel Xeon).", "HSE06 single point in our DFT code, 3 runs (160 atoms): 547 to 818 s each on 16 vCPUs (AMD EPYC)."]}